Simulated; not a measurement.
{"material": "amorphous Hf₀.₇Y₀.₃O₁.₈₅ on 4H-SiC", "family": "amorphous insulators on GaN and silicon carbide", "design": {"channel": "4H-SiC", "host": "Hf", "guest": "Y", "share": 0.3, "nitrogen": 0}, "what": "one periodic stack of amorphous Hf₀.₇Y₀.₃O₁.₈₅ and 4H-SiC(0001), with two interfaces", "formula": "Hf23Y10C120H24O73Si120", "method": "Quenched from the melt with the learned potential PET-MAD, and partly relaxed in r²SCAN with the channel's inner planes held. The barriers use this stack's line-up, HSE06 edges for the channel, and dielectric-dependent PBE0 edges for the vibrating glass. The channel is two mirrored halves, whose backs are capped with hydrogen and face each other across a gap.", "check_against_measurements": {"summary": "Barriers for holes were compared with 18 photoemission values from three groups, mostly of simple oxides on GaN. A change of insulator within one group's values was 0.63 eV off, against 1.03 eV for predicting no change, but among the metal oxides alone it was hardly better than predicting no change. Barriers for electrons failed the same check (1.6 eV off, no better than no change), and oxynitrides, the interface's own dipole and the other properties are unchecked.", "properties": {"barrier for holes": {"bar": "missed, with an error in a change of 0.63 eV, where 0.5 was allowed and predicting no change gives 1.03", "least_change_taken_as_resolved": "0.65 eV"}}, "failed": {"barrier for electrons": "an error in a change of 1.63 eV, against a bar of 0.50 and 1.60 for predicting no change"}}, "known_limit": "Against 12 measured cases on GaN and SiC, ten of this method's conduction edges were within about 0.8 eV, as often high as low. MgO's was about 3 eV too low, and that of an oxide of Al and Ti 1.5 eV too high. So a change in the barrier for electrons between insulators was no better than predicting none.", "caveats": ["By our own rule, a cell is partly crystallised if its cations' strongest Bragg peak is over half a perfect crystal's. Glassy ones have 0.15 to 0.4 of it, and some lie between.", "The hybrid's gaps of these glasses can miss those of real films by about 2 eV either way. Silica's is 9.9 eV against a measured 8.9 (Afanas'ev and Stesmans, 2000), and MgO's barriers on GaN are 2.3 eV for holes and 0.1 for electrons, against a measured 1.2 and 2.8 (Supardan and colleagues, 2019)."], "against_photoemission": "This very pair wasn't compared. In the check's HfO₂ on 4H-SiC, the insulator's conduction edge over the channel's valence edge is 0.23 eV above one group's measured value, and the barrier for holes is 0.57 eV above one group's measured value. This design may miss by another amount.", "quench_ps": 13.8, "partly_crystallised": false, "strongest_bragg_peak_of_the_cations": 0.474, "barriers_ev": {"electrons": 0.69, "holes": 2.36}, "r2scan_gap_at_one_k_point_ev": 2.913, "largest_force_left_ev_angstrom": 0.129, "structure_from_learned_potential": {"lattice_angstrom": [[9.228, 5.328, 0.0], [-9.228, 5.328, 0.0], [0.0, 0.0, 44.208]], "sites_fractional": [["Si", 0.0031, 0.5066, 0.6209], ["Si", 0.1649, 0.8345, 0.6214], ["Si", 0.0014, 0.0014, 0.6198], ["Si", 0.1679, 0.3343, 0.6199], ["Si", 0.34, 0.6739, 0.6183], ["Si", 0.3386, 0.167, 0.6206], ["Si", 0.5005, 0.5019, 0.6211], ["Si", 0.6686, 0.833, 0.6188], ["Si", 0.5015, 0.9989, 0.6208], ["Si", 0.6738, 0.333, 0.6201], ["Si", 0.8294, 0.6626, 0.6202], ["Si", 0.8322, 0.1605, 0.6196], ["C", 0.1695, 0.6703, 0.6063], ["C", 0.3341, 0.9991, 0.6066], ["C", 0.1707, 0.1681, 0.6064], ["C", 0.3341, 0.5014, 0.6058], ["C", 0.5047, 0.8375, 0.6047], ["C", 0.5046, 0.3353, 0.6071], ["C", 0.6654, 0.6648, 0.6056], ["C", 0.8358, 0.999, 0.6047], ["C", 0.6673, 0.1645, 0.6058], ["C", 0.8356, 0.5003, 0.6055], ["C", 0.9983, 0.8325, 0.6064], ["C", 0.9998, 0.3344, 0.6071], ["Si", 0.1668, 0.6674, 0.5632], ["Si", 0.3332, 0.9996, 0.5635], ["Si", 0.1675, 0.1668, 0.5632], ["Si", 0.3335, 0.5001, 0.563], ["Si", 0.5009, 0.8345, 0.5625], ["Si", 0.5009, 0.3339, 0.5636], ["Si", 0.6663, 0.666, 0.563], ["Si", 0.8337, 0.9997, 0.5626], ["Si", 0.6665, 0.166, 0.5631], ["Si", 0.8336, 0.4999, 0.563], ["Si", 0.9995, 0.833, 0.5634], ["Si", 0.9998, 0.3337, 0.5635], ["C", 0.1667, 0.5, 0.5488], ["C", 0.3333, 0.8333, 0.5488], ["C", 0.1667, 1.0, 0.5488], ["C", 0.3333, 0.3333, 0.5488], ["C", 0.5, 0.6667, 0.5488], ["C", 0.5, 0.1667, 0.5488], ["C", 0.6667, 0.5, 0.5488], ["C", 0.8333, 0.8333, 0.5488], ["C", 0.6667, 1.0, 0.5488], ["C", 0.8333, 0.3333, 0.5488], ["C", 0.0, 0.6667, 0.5488], ["C", 0.0, 0.1667, 0.5488], ["Si", 0.1667, 0.5, 0.506], ["Si", 0.3333, 0.8333, 0.506], ["Si", 0.1667, 1.0, 0.506], ["Si", 0.3333, 0.3333, 0.506], ["Si", 0.5, 0.6667, 0.506], ["Si", 0.5, 0.1667, 0.506], ["Si", 0.6667, 0.5, 0.506], ["Si", 0.8333, 0.8333, 0.506], ["Si", 0.6667, 1.0, 0.506], ["Si", 0.8333, 0.3333, 0.506], ["Si", 0.0, 0.6667, 0.506], ["Si", 0.0, 0.1667, 0.506], ["C", 0.1667, 0.6667, 0.4917], ["C", 0.3333, 0.0, 0.4917], ["C", 0.1667, 0.1667, 0.4917], ["C", 0.3333, 0.5, 0.4917], ["C", 0.5, 0.8333, 0.4917], ["C", 0.5, 0.3333, 0.4917], ["C", 0.6667, 0.6667, 0.4917], ["C", 0.8333, 0.0, 0.4917], ["C", 0.6667, 0.1667, 0.4917], ["C", 0.8333, 0.5, 0.4917], ["C", 0.0, 0.8333, 0.4917], ["C", 0.0, 0.3333, 0.4917], ["Si", 0.1667, 0.6667, 0.449], ["Si", 0.3333, 0.0, 0.449], ["Si", 0.1667, 0.1667, 0.449], ["Si", 0.3333, 0.5, 0.449], ["Si", 0.5, 0.8333, 0.449], ["Si", 0.5, 0.3333, 0.449], ["Si", 0.6667, 0.6667, 0.449], ["Si", 0.8333, 0.0, 0.449], ["Si", 0.6667, 0.1667, 0.449], ["Si", 0.8333, 0.5, 0.449], ["Si", 0.0, 0.8333, 0.449], ["Si", 0.0, 0.3333, 0.449], ["C", 1.0, 0.5, 0.4349], ["C", 0.1667, 0.8333, 0.4349], ["C", 0.0, 0.0, 0.4349], ["C", 0.1667, 0.3333, 0.4349], ["C", 0.3333, 0.6667, 0.4349], ["C", 0.3333, 0.1667, 0.4349], ["C", 0.5, 0.5, 0.4349], ["C", 0.6667, 0.8333, 0.4349], ["C", 0.5, 1.0, 0.4349], ["C", 0.6667, 0.3333, 0.4349], ["C", 0.8333, 0.6667, 0.4349], ["C", 0.8333, 0.1667, 0.4349], ["Si", 1.0, 0.5, 0.3921], ["Si", 0.1667, 0.8333, 0.3921], ["Si", 0.0, 0.0, 0.3921], ["Si", 0.1667, 0.3333, 0.3921], ["Si", 0.3333, 0.6667, 0.3921], ["Si", 0.3333, 0.1667, 0.3921], ["Si", 0.5, 0.5, 0.3921], ["Si", 0.6667, 0.8333, 0.3921], ["Si", 0.5, 1.0, 0.3921], ["Si", 0.6667, 0.3333, 0.3921], ["Si", 0.8333, 0.6667, 0.3921], ["Si", 0.8333, 0.1667, 0.3921], ["C", 0.1667, 0.6667, 0.3778], ["C", 0.3333, 0.0, 0.3778], ["C", 0.1667, 0.1667, 0.3778], ["C", 0.3333, 0.5, 0.3778], ["C", 0.5, 0.8333, 0.3778], ["C", 0.5, 0.3333, 0.3778], ["C", 0.6667, 0.6667, 0.3778], ["C", 0.8333, 0.0, 0.3778], ["C", 0.6667, 0.1667, 0.3778], ["C", 0.8333, 0.5, 0.3778], ["C", 0.0, 0.8333, 0.3778], ["C", 0.0, 0.3333, 0.3778], ["H", 0.1667, 0.6667, 0.3536], ["H", 0.3333, 0.0, 0.3536], ["H", 0.1667, 0.1667, 0.3536], ["H", 0.3333, 0.5, 0.3536], ["H", 0.5, 0.8333, 0.3536], ["H", 0.5, 0.3333, 0.3536], ["H", 0.6667, 0.6667, 0.3536], ["H", 0.8333, 0.0, 0.3536], ["H", 0.6667, 0.1667, 0.3536], ["H", 0.8333, 0.5, 0.3536], ["H", 0.0, 0.8333, 0.3536], ["H", 0.0, 0.3333, 0.3536], ["Si", 0.9958, 0.4953, 0.9992], ["Si", 0.1647, 0.8404, 0.9994], ["Si", 0.9979, 0.0026, 0.0015], ["Si", 0.1691, 0.338, 0.9998], ["Si", 0.3334, 0.673, 0.9985], ["Si", 0.3301, 0.1687, 0.9984], ["Si", 0.5052, 0.5119, 0.9982], ["Si", 0.6671, 0.8403, 0.0004], ["Si", 0.4986, 0.0053, 0.0002], ["Si", 0.6634, 0.3342, 0.9983], ["Si", 0.8354, 0.6713, 0.0006], ["Si", 0.8325, 0.1687, 0.0002], ["C", 0.164, 0.6691, 0.0121], ["C", 0.332, 0.0042, 0.0139], ["C", 0.1671, 0.1705, 0.014], ["C", 0.3353, 0.5067, 0.0129], ["C", 0.4985, 0.8371, 0.0138], ["C", 0.4978, 0.3379, 0.0122], ["C", 0.6691, 0.6734, 0.0144], ["C", 0.832, 0.0031, 0.0148], ["C", 0.6659, 0.17, 0.0139], ["C", 0.8315, 0.5003, 0.0131], ["C", 0.0002, 0.8366, 0.0151], ["C", 0.0009, 0.3344, 0.0145], ["Si", 0.1662, 0.667, 0.0562], ["Si", 0.333, 0.0009, 0.0567], ["Si", 0.1672, 0.1676, 0.0568], ["Si", 0.3339, 0.5014, 0.0563], ["Si", 0.4996, 0.8337, 0.0568], ["Si", 0.4994, 0.3341, 0.056], ["Si", 0.6669, 0.6677, 0.0569], ["Si", 0.8329, 0.0004, 0.0572], ["Si", 0.6665, 0.1674, 0.0567], ["Si", 0.8328, 0.4995, 0.0564], ["Si", 0.0002, 0.8337, 0.0573], ["Si", 0.0002, 0.3335, 0.0569], ["C", 0.1667, 0.5, 0.0711], ["C", 0.3333, 0.8333, 0.0711], ["C", 0.1667, 1.0, 0.0711], ["C", 0.3333, 0.3333, 0.0711], ["C", 0.5, 0.6667, 0.0711], ["C", 0.5, 0.1667, 0.0711], ["C", 0.6667, 0.5, 0.0711], ["C", 0.8333, 0.8333, 0.0711], ["C", 0.6667, 1.0, 0.0711], ["C", 0.8333, 0.3333, 0.0711], ["C", 0.0, 0.6667, 0.0711], ["C", 0.0, 0.1667, 0.0711], ["Si", 0.1667, 0.5, 0.1139], ["Si", 0.3333, 0.8333, 0.1139], ["Si", 0.1667, 1.0, 0.1139], ["Si", 0.3333, 0.3333, 0.1139], ["Si", 0.5, 0.6667, 0.1139], ["Si", 0.5, 0.1667, 0.1139], ["Si", 0.6667, 0.5, 0.1139], ["Si", 0.8333, 0.8333, 0.1139], ["Si", 0.6667, 1.0, 0.1139], ["Si", 0.8333, 0.3333, 0.1139], ["Si", 0.0, 0.6667, 0.1139], ["Si", 0.0, 0.1667, 0.1139], ["C", 0.1667, 0.6667, 0.1282], ["C", 0.3333, 0.0, 0.1282], ["C", 0.1667, 0.1667, 0.1282], ["C", 0.3333, 0.5, 0.1282], ["C", 0.5, 0.8333, 0.1282], ["C", 0.5, 0.3333, 0.1282], ["C", 0.6667, 0.6667, 0.1282], ["C", 0.8333, 0.0, 0.1282], ["C", 0.6667, 0.1667, 0.1282], ["C", 0.8333, 0.5, 0.1282], ["C", 0.0, 0.8333, 0.1282], ["C", 0.0, 0.3333, 0.1282], ["Si", 0.1667, 0.6667, 0.1709], ["Si", 0.3333, 0.0, 0.1709], ["Si", 0.1667, 0.1667, 0.1709], ["Si", 0.3333, 0.5, 0.1709], ["Si", 0.5, 0.8333, 0.1709], ["Si", 0.5, 0.3333, 0.1709], ["Si", 0.6667, 0.6667, 0.1709], ["Si", 0.8333, 0.0, 0.1709], ["Si", 0.6667, 0.1667, 0.1709], ["Si", 0.8333, 0.5, 0.1709], ["Si", 0.0, 0.8333, 0.1709], ["Si", 0.0, 0.3333, 0.1709], ["C", 1.0, 0.5, 0.185], ["C", 0.1667, 0.8333, 0.185], ["C", 0.0, 0.0, 0.185], ["C", 0.1667, 0.3333, 0.185], ["C", 0.3333, 0.6667, 0.185], ["C", 0.3333, 0.1667, 0.185], ["C", 0.5, 0.5, 0.185], ["C", 0.6667, 0.8333, 0.185], ["C", 0.5, 1.0, 0.185], ["C", 0.6667, 0.3333, 0.185], ["C", 0.8333, 0.6667, 0.185], ["C", 0.8333, 0.1667, 0.185], ["Si", 1.0, 0.5, 0.2278], ["Si", 0.1667, 0.8333, 0.2278], ["Si", 0.0, 0.0, 0.2278], ["Si", 0.1667, 0.3333, 0.2278], ["Si", 0.3333, 0.6667, 0.2278], ["Si", 0.3333, 0.1667, 0.2278], ["Si", 0.5, 0.5, 0.2278], ["Si", 0.6667, 0.8333, 0.2278], ["Si", 0.5, 1.0, 0.2278], ["Si", 0.6667, 0.3333, 0.2278], ["Si", 0.8333, 0.6667, 0.2278], ["Si", 0.8333, 0.1667, 0.2278], ["C", 0.1667, 0.6667, 0.2421], ["C", 0.3333, 0.0, 0.2421], ["C", 0.1667, 0.1667, 0.2421], ["C", 0.3333, 0.5, 0.2421], ["C", 0.5, 0.8333, 0.2421], ["C", 0.5, 0.3333, 0.2421], ["C", 0.6667, 0.6667, 0.2421], ["C", 0.8333, 0.0, 0.2421], ["C", 0.6667, 0.1667, 0.2421], ["C", 0.8333, 0.5, 0.2421], ["C", 0.0, 0.8333, 0.2421], ["C", 0.0, 0.3333, 0.2421], ["H", 0.1667, 0.6667, 0.2663], ["H", 0.3333, 0.0, 0.2663], ["H", 0.1667, 0.1667, 0.2663], ["H", 0.3333, 0.5, 0.2663], ["H", 0.5, 0.8333, 0.2663], ["H", 0.5, 0.3333, 0.2663], ["H", 0.6667, 0.6667, 0.2663], ["H", 0.8333, 0.0, 0.2663], ["H", 0.6667, 0.1667, 0.2663], ["H", 0.8333, 0.5, 0.2663], ["H", 0.0, 0.8333, 0.2663], ["H", 0.0, 0.3333, 0.2663], ["O", 0.1325, 0.4953, 0.8277], ["O", 0.1581, 0.8514, 0.9619], ["O", 0.6293, 0.307, 0.888], ["O", 0.1337, 0.4768, 0.9124], ["Hf", 0.8192, 0.9611, 0.6865], ["Hf", 0.9128, 0.7558, 0.8723], ["O", 0.6637, 0.8495, 0.9626], ["Hf", 0.8156, 0.3941, 0.7511], ["O", 0.5396, 0.0398, 0.9056], ["O", 0.4795, 0.0729, 0.8472], ["O", 0.9895, 0.1844, 0.8403], ["Hf", 0.9865, 0.713, 0.6884], ["O", 0.469, 0.3763, 0.9154], ["O", 0.9621, 0.1534, 0.709], ["O", 0.9993, 1.0, 0.965], ["O", 0.8288, 0.1422, 0.6566], ["O", 0.6081, 0.8776, 0.7848], ["O", 0.3044, 0.1923, 0.8126], ["O", 0.1169, 0.7755, 0.725], ["O", 0.3484, 0.1657, 0.658], ["Hf", 0.5028, 0.212, 0.8123], ["Y", 0.1813, 0.1593, 0.6895], ["O", 0.7023, 0.6882, 0.852], ["O", 0.0198, 0.4197, 0.7309], ["O", 0.498, 0.3364, 0.7074], ["O", 0.7595, 0.6045, 0.9017], ["Y", 0.2596, 0.9747, 0.751], ["O", 0.3367, 0.689, 0.9602], ["O", 0.5128, 0.6254, 0.8069], ["O", 0.9775, 0.5113, 0.7824], ["Hf", 0.9981, 0.2963, 0.9348], ["O", 0.3641, 0.6924, 0.655], ["O", 0.7021, 0.2346, 0.7181], ["Hf", 0.5013, 0.8613, 0.9334], ["O", 0.8378, 0.6808, 0.9638], ["O", 0.0016, 0.5207, 0.658], ["O", 0.6449, 0.619, 0.7547], ["O", 0.8372, 0.2211, 0.7709], ["O", 0.9925, 0.475, 0.9621], ["Hf", 0.5768, 0.4717, 0.8758], ["Y", 0.6504, 0.5706, 0.7039], ["Y", 0.6162, 0.0391, 0.7531], ["O", 0.6666, 0.374, 0.7806], ["O", 0.1476, 0.83, 0.6583], ["Y", 0.3149, 0.4283, 0.8236], ["O", 0.3186, 0.1531, 0.9604], ["O", 0.5228, 0.5457, 0.9617], ["O", 0.2494, 0.3627, 0.7145], ["O", 0.191, 0.7811, 0.782], ["O", 0.9118, 0.6378, 0.8344], ["O", 0.8395, 0.1713, 0.9636], ["Hf", 0.0914, 0.2745, 0.7445], ["O", 0.5612, 0.4082, 0.8321], ["O", 0.3066, 0.0815, 0.9048], ["Y", 0.7167, 0.5856, 0.8017], ["O", 0.4061, 0.0086, 0.7116], ["O", 0.8178, 0.6448, 0.6569], ["Hf", 0.5275, 0.1947, 0.6878], ["O", 0.8582, 0.2072, 0.8973], ["Hf", 0.949, 0.3125, 0.8112], ["Hf", 0.4971, 0.6814, 0.7606], ["O", 0.4937, 0.0045, 0.963], ["Hf", 0.4363, 0.839, 0.6947], ["Y", 0.0624, 0.0588, 0.8116], ["Hf", 0.5039, 0.2184, 0.9287], ["Hf", 0.6824, 0.1644, 0.8708], ["O", 0.6467, 0.9454, 0.71], ["O", 0.7132, 0.9804, 0.8583], ["Hf", 0.3281, 0.5194, 0.6835], ["O", 0.6464, 0.3194, 0.9614], ["O", 0.5401, 0.7091, 0.9132], ["Hf", 0.6724, 0.8324, 0.825], ["O", 0.7623, 0.2667, 0.8312], ["O", 0.4635, 0.0858, 0.7764], ["O", 0.1519, 0.106, 0.7424], ["O", 0.2422, 0.6346, 0.7028], ["O", 0.0027, 0.0142, 0.6571], ["O", 0.1957, 0.8252, 0.8467], ["O", 0.4906, 0.5084, 0.6583], ["Y", 0.8965, 0.3286, 0.6863], ["O", 0.0772, 0.1641, 0.9132], ["Y", 0.3452, 0.4884, 0.923], ["Hf", 0.7125, 0.7124, 0.9351], ["O", 0.6745, 0.8359, 0.6555], ["Hf", 0.1767, 0.635, 0.7466], ["Y", 0.1241, 0.6622, 0.9322], ["O", 0.0997, 0.2648, 0.7897], ["Hf", 0.9235, 0.0663, 0.8806], ["O", 0.2821, 0.5335, 0.7655], ["O", 0.6865, 0.3204, 0.6573], ["O", 0.8737, 0.8156, 0.7022], ["O", 0.496, 0.6567, 0.7104], ["O", 0.0114, 0.961, 0.8569], ["O", 0.8444, 0.5296, 0.7145], ["Hf", 0.1234, 0.9992, 0.9325], ["O", 0.1749, 0.3447, 0.9624], ["O", 0.1746, 0.3388, 0.6575], ["O", 0.4982, 0.997, 0.6583], ["O", 0.3865, 0.4688, 0.8694], ["Hf", 0.1001, 0.6631, 0.8185], ["O", 0.0814, 0.8164, 0.9036], ["O", 0.3257, 0.7851, 0.9054], ["Hf", 0.3257, 0.9387, 0.8796], ["O", 0.8448, 0.8606, 0.8039], ["O", 0.866, 0.8824, 0.9075], ["O", 0.403, 0.8063, 0.7431]]}, "structure_after_r2scan": {"lattice_angstrom": [[9.228, 5.328, 0.0], [-9.228, 5.328, 0.0], [0.0, 0.0, 44.208]], "sites_fractional": [["Si", 0.0018, 0.5043, 0.6208], ["Si", 0.164, 0.8321, 0.6213], ["Si", 0.0004, 0.9988, 0.6197], ["Si", 0.1662, 0.332, 0.6198], ["Si", 0.3392, 0.6717, 0.6182], ["Si", 0.3385, 0.1647, 0.6205], ["Si", 0.5001, 0.4993, 0.6209], ["Si", 0.6681, 0.8307, 0.6189], ["Si", 0.5005, 0.9964, 0.6207], ["Si", 0.673, 0.331, 0.6201], ["Si", 0.8286, 0.6604, 0.6202], ["Si", 0.8311, 0.1581, 0.6198], ["C", 0.1689, 0.6681, 0.6063], ["C", 0.3332, 0.9969, 0.6066], ["C", 0.1701, 0.1662, 0.6066], ["C", 0.3332, 0.4993, 0.606], ["C", 0.5041, 0.8352, 0.6048], ["C", 0.504, 0.3332, 0.6071], ["C", 0.665, 0.6631, 0.6056], ["C", 0.8349, 0.9971, 0.6048], ["C", 0.6666, 0.1626, 0.6059], ["C", 0.8348, 0.4986, 0.6054], ["C", 0.9976, 0.8304, 0.6064], ["C", 0.9985, 0.3323, 0.6072], ["Si", 0.1667, 0.667, 0.5632], ["Si", 0.3331, 0.9991, 0.5635], ["Si", 0.1675, 0.1665, 0.5633], ["Si", 0.3334, 0.4998, 0.563], ["Si", 0.501, 0.8343, 0.5626], ["Si", 0.501, 0.3336, 0.5635], ["Si", 0.6663, 0.6658, 0.563], ["Si", 0.8335, 0.9993, 0.5626], ["Si", 0.6664, 0.1656, 0.5631], ["Si", 0.8335, 0.4995, 0.563], ["Si", 0.9993, 0.8326, 0.5634], ["Si", 0.9994, 0.3333, 0.5635], ["C", 0.1667, 0.5, 0.5488], ["C", 0.3333, 0.8333, 0.5488], ["C", 0.1667, 1.0, 0.5488], ["C", 0.3333, 0.3333, 0.5488], ["C", 0.5, 0.6667, 0.5488], ["C", 0.5, 0.1667, 0.5488], ["C", 0.6667, 0.5, 0.5488], ["C", 0.8333, 0.8333, 0.5488], ["C", 0.6667, 1.0, 0.5488], ["C", 0.8333, 0.3333, 0.5488], ["C", 0.0, 0.6667, 0.5488], ["C", 0.0, 0.1667, 0.5488], ["Si", 0.1667, 0.5, 0.506], ["Si", 0.3333, 0.8333, 0.506], ["Si", 0.1667, 1.0, 0.506], ["Si", 0.3333, 0.3333, 0.506], ["Si", 0.5, 0.6667, 0.506], ["Si", 0.5, 0.1667, 0.506], ["Si", 0.6667, 0.5, 0.506], ["Si", 0.8333, 0.8333, 0.506], ["Si", 0.6667, 1.0, 0.506], ["Si", 0.8333, 0.3333, 0.506], ["Si", 0.0, 0.6667, 0.506], ["Si", 0.0, 0.1667, 0.506], ["C", 0.1667, 0.6667, 0.4917], ["C", 0.3333, 0.0, 0.4917], ["C", 0.1667, 0.1667, 0.4917], ["C", 0.3333, 0.5, 0.4917], ["C", 0.5, 0.8333, 0.4917], ["C", 0.5, 0.3333, 0.4917], ["C", 0.6667, 0.6667, 0.4917], ["C", 0.8333, 0.0, 0.4917], ["C", 0.6667, 0.1667, 0.4917], ["C", 0.8333, 0.5, 0.4917], ["C", 0.0, 0.8333, 0.4917], ["C", 0.0, 0.3333, 0.4917], ["Si", 0.1667, 0.6667, 0.449], ["Si", 0.3333, 0.0, 0.449], ["Si", 0.1667, 0.1667, 0.449], ["Si", 0.3333, 0.5, 0.449], ["Si", 0.5, 0.8333, 0.449], ["Si", 0.5, 0.3333, 0.449], ["Si", 0.6667, 0.6667, 0.449], ["Si", 0.8333, 0.0, 0.449], ["Si", 0.6667, 0.1667, 0.449], ["Si", 0.8333, 0.5, 0.449], ["Si", 0.0, 0.8333, 0.449], ["Si", 0.0, 0.3333, 0.449], ["C", 1.0, 0.5, 0.4349], ["C", 0.1667, 0.8333, 0.4349], ["C", 0.0, 0.0, 0.4349], ["C", 0.1667, 0.3333, 0.4349], ["C", 0.3333, 0.6667, 0.4349], ["C", 0.3333, 0.1667, 0.4349], ["C", 0.5, 0.5, 0.4349], ["C", 0.6667, 0.8333, 0.4349], ["C", 0.5, 1.0, 0.4349], ["C", 0.6667, 0.3333, 0.4349], ["C", 0.8333, 0.6667, 0.4349], ["C", 0.8333, 0.1667, 0.4349], ["Si", 1.0, 0.5, 0.3921], ["Si", 0.1667, 0.8333, 0.3921], ["Si", 0.0, 0.0, 0.3921], ["Si", 0.1667, 0.3333, 0.3921], ["Si", 0.3333, 0.6667, 0.3921], ["Si", 0.3333, 0.1667, 0.3921], ["Si", 0.5, 0.5, 0.3921], ["Si", 0.6667, 0.8333, 0.3921], ["Si", 0.5, 1.0, 0.3921], ["Si", 0.6667, 0.3333, 0.3921], ["Si", 0.8333, 0.6667, 0.3921], ["Si", 0.8333, 0.1667, 0.3921], ["C", 0.1667, 0.6667, 0.3778], ["C", 0.3333, 0.0, 0.3778], ["C", 0.1667, 0.1667, 0.3778], ["C", 0.3333, 0.5, 0.3778], ["C", 0.5, 0.8333, 0.3778], ["C", 0.5, 0.3333, 0.3778], ["C", 0.6667, 0.6667, 0.3778], ["C", 0.8333, 0.0, 0.3778], ["C", 0.6667, 0.1667, 0.3778], ["C", 0.8333, 0.5, 0.3778], ["C", 0.0, 0.8333, 0.3778], ["C", 0.0, 0.3333, 0.3778], ["H", 0.1667, 0.6667, 0.3536], ["H", 0.3333, 0.0, 0.3536], ["H", 0.1667, 0.1667, 0.3536], ["H", 0.3333, 0.5, 0.3536], ["H", 0.5, 0.8333, 0.3536], ["H", 0.5, 0.3333, 0.3536], ["H", 0.6667, 0.6667, 0.3536], ["H", 0.8333, 0.0, 0.3536], ["H", 0.6667, 0.1667, 0.3536], ["H", 0.8333, 0.5, 0.3536], ["H", 0.0, 0.8333, 0.3536], ["H", 0.0, 0.3333, 0.3536], ["Si", 0.9945, 0.4925, 0.9996], ["Si", 0.1641, 0.8376, 0.9998], ["Si", 0.9973, 0.0, 0.0015], ["Si", 0.1679, 0.3348, 0.0], ["Si", 0.3321, 0.6696, 0.999], ["Si", 0.3295, 0.1659, 0.9988], ["Si", 0.5038, 0.5082, 0.9986], ["Si", 0.6667, 0.8375, 0.0005], ["Si", 0.4984, 0.0026, 0.0002], ["Si", 0.6624, 0.3317, 0.9987], ["Si", 0.8345, 0.6689, 0.0008], ["Si", 0.8318, 0.1665, 0.0006], ["C", 0.1632, 0.6667, 0.0123], ["C", 0.332, 0.0017, 0.014], ["C", 0.1663, 0.1679, 0.0141], ["C", 0.3341, 0.5036, 0.0131], ["C", 0.4982, 0.8347, 0.0138], ["C", 0.497, 0.3355, 0.0125], ["C", 0.6682, 0.6707, 0.0144], ["C", 0.8316, 0.0008, 0.0148], ["C", 0.6653, 0.1679, 0.0141], ["C", 0.8306, 0.4983, 0.0132], ["C", 0.9995, 0.8344, 0.0152], ["C", 0.0003, 0.3322, 0.0147], ["Si", 0.1659, 0.6665, 0.0562], ["Si", 0.333, 0.0005, 0.0568], ["Si", 0.167, 0.1671, 0.0568], ["Si", 0.3336, 0.5008, 0.0564], ["Si", 0.4995, 0.8333, 0.0568], ["Si", 0.4991, 0.3336, 0.0561], ["Si", 0.6668, 0.6674, 0.0569], ["Si", 0.8329, 0.9999, 0.0572], ["Si", 0.6664, 0.167, 0.0567], ["Si", 0.8326, 0.4992, 0.0565], ["Si", 1.0, 0.8333, 0.0573], ["Si", 0.0001, 0.333, 0.057], ["C", 0.1667, 0.5, 0.0711], ["C", 0.3333, 0.8333, 0.0711], ["C", 0.1667, 1.0, 0.0711], ["C", 0.3333, 0.3333, 0.0711], ["C", 0.5, 0.6667, 0.0711], ["C", 0.5, 0.1667, 0.0711], ["C", 0.6667, 0.5, 0.0711], ["C", 0.8333, 0.8333, 0.0711], ["C", 0.6667, 1.0, 0.0711], ["C", 0.8333, 0.3333, 0.0711], ["C", 0.0, 0.6667, 0.0711], ["C", 0.0, 0.1667, 0.0711], ["Si", 0.1667, 0.5, 0.1139], ["Si", 0.3333, 0.8333, 0.1139], ["Si", 0.1667, 1.0, 0.1139], ["Si", 0.3333, 0.3333, 0.1139], ["Si", 0.5, 0.6667, 0.1139], ["Si", 0.5, 0.1667, 0.1139], ["Si", 0.6667, 0.5, 0.1139], ["Si", 0.8333, 0.8333, 0.1139], ["Si", 0.6667, 1.0, 0.1139], ["Si", 0.8333, 0.3333, 0.1139], ["Si", 0.0, 0.6667, 0.1139], ["Si", 0.0, 0.1667, 0.1139], ["C", 0.1667, 0.6667, 0.1282], ["C", 0.3333, 0.0, 0.1282], ["C", 0.1667, 0.1667, 0.1282], ["C", 0.3333, 0.5, 0.1282], ["C", 0.5, 0.8333, 0.1282], ["C", 0.5, 0.3333, 0.1282], ["C", 0.6667, 0.6667, 0.1282], ["C", 0.8333, 0.0, 0.1282], ["C", 0.6667, 0.1667, 0.1282], ["C", 0.8333, 0.5, 0.1282], ["C", 0.0, 0.8333, 0.1282], ["C", 0.0, 0.3333, 0.1282], ["Si", 0.1667, 0.6667, 0.1709], ["Si", 0.3333, 0.0, 0.1709], ["Si", 0.1667, 0.1667, 0.1709], ["Si", 0.3333, 0.5, 0.1709], ["Si", 0.5, 0.8333, 0.1709], ["Si", 0.5, 0.3333, 0.1709], ["Si", 0.6667, 0.6667, 0.1709], ["Si", 0.8333, 0.0, 0.1709], ["Si", 0.6667, 0.1667, 0.1709], ["Si", 0.8333, 0.5, 0.1709], ["Si", 0.0, 0.8333, 0.1709], ["Si", 0.0, 0.3333, 0.1709], ["C", 1.0, 0.5, 0.185], ["C", 0.1667, 0.8333, 0.185], ["C", 0.0, 0.0, 0.185], ["C", 0.1667, 0.3333, 0.185], ["C", 0.3333, 0.6667, 0.185], ["C", 0.3333, 0.1667, 0.185], ["C", 0.5, 0.5, 0.185], ["C", 0.6667, 0.8333, 0.185], ["C", 0.5, 1.0, 0.185], ["C", 0.6667, 0.3333, 0.185], ["C", 0.8333, 0.6667, 0.185], ["C", 0.8333, 0.1667, 0.185], ["Si", 1.0, 0.5, 0.2278], ["Si", 0.1667, 0.8333, 0.2278], ["Si", 0.0, 0.0, 0.2278], ["Si", 0.1667, 0.3333, 0.2278], ["Si", 0.3333, 0.6667, 0.2278], ["Si", 0.3333, 0.1667, 0.2278], ["Si", 0.5, 0.5, 0.2278], ["Si", 0.6667, 0.8333, 0.2278], ["Si", 0.5, 1.0, 0.2278], ["Si", 0.6667, 0.3333, 0.2278], ["Si", 0.8333, 0.6667, 0.2278], ["Si", 0.8333, 0.1667, 0.2278], ["C", 0.1667, 0.6667, 0.2421], ["C", 0.3333, 0.0, 0.2421], ["C", 0.1667, 0.1667, 0.2421], ["C", 0.3333, 0.5, 0.2421], ["C", 0.5, 0.8333, 0.2421], ["C", 0.5, 0.3333, 0.2421], ["C", 0.6667, 0.6667, 0.2421], ["C", 0.8333, 0.0, 0.2421], ["C", 0.6667, 0.1667, 0.2421], ["C", 0.8333, 0.5, 0.2421], ["C", 0.0, 0.8333, 0.2421], ["C", 0.0, 0.3333, 0.2421], ["H", 0.1667, 0.6667, 0.2663], ["H", 0.3333, 0.0, 0.2663], ["H", 0.1667, 0.1667, 0.2663], ["H", 0.3333, 0.5, 0.2663], ["H", 0.5, 0.8333, 0.2663], ["H", 0.5, 0.3333, 0.2663], ["H", 0.6667, 0.6667, 0.2663], ["H", 0.8333, 0.0, 0.2663], ["H", 0.6667, 0.1667, 0.2663], ["H", 0.8333, 0.5, 0.2663], ["H", 0.0, 0.8333, 0.2663], ["H", 0.0, 0.3333, 0.2663], ["O", 0.1308, 0.4859, 0.8273], ["O", 0.1579, 0.8471, 0.9622], ["O", 0.63, 0.3, 0.8889], ["O", 0.1287, 0.4695, 0.9128], ["Hf", 0.82, 0.9554, 0.6866], ["Hf", 0.908, 0.7498, 0.8725], ["O", 0.6625, 0.8432, 0.9627], ["Hf", 0.8107, 0.3822, 0.7511], ["O", 0.5372, 0.0291, 0.9054], ["O", 0.477, 0.0678, 0.8477], ["O", 0.9912, 0.1795, 0.8406], ["Hf", 0.9857, 0.7042, 0.6879], ["O", 0.4672, 0.3695, 0.9156], ["O", 0.9653, 0.1483, 0.709], ["O", 0.9987, 0.9961, 0.9649], ["O", 0.8284, 0.1384, 0.6568], ["O", 0.6058, 0.8649, 0.7841], ["O", 0.302, 0.1831, 0.8121], ["O", 0.1157, 0.7666, 0.7248], ["O", 0.35, 0.1624, 0.658], ["Hf", 0.5003, 0.2028, 0.812], ["Y", 0.1819, 0.1531, 0.6887], ["O", 0.6978, 0.6786, 0.8519], ["O", 0.018, 0.4092, 0.7315], ["O", 0.5013, 0.3285, 0.7081], ["O", 0.7565, 0.5961, 0.9018], ["Y", 0.2594, 0.9663, 0.7505], ["O", 0.3343, 0.6828, 0.9608], ["O", 0.5081, 0.6136, 0.8066], ["O", 0.9718, 0.5003, 0.7827], ["Hf", 0.9953, 0.2882, 0.9351], ["O", 0.3626, 0.6884, 0.655], ["O", 0.7031, 0.225, 0.7175], ["Hf", 0.4988, 0.8532, 0.9341], ["O", 0.8368, 0.6771, 0.9639], ["O", 0.9999, 0.5175, 0.6581], ["O", 0.642, 0.6085, 0.7545], ["O", 0.8247, 0.2101, 0.7719], ["O", 0.9903, 0.4703, 0.9626], ["Hf", 0.5739, 0.4623, 0.876], ["Y", 0.65, 0.5631, 0.7032], ["Y", 0.6121, 0.0278, 0.7527], ["O", 0.6614, 0.364, 0.7806], ["O", 0.1472, 0.8268, 0.6584], ["Y", 0.3099, 0.417, 0.8236], ["O", 0.318, 0.1497, 0.9608], ["O", 0.5199, 0.5392, 0.962], ["O", 0.255, 0.3579, 0.7135], ["O", 0.187, 0.7708, 0.7819], ["O", 0.9122, 0.6345, 0.8347], ["O", 0.8379, 0.1672, 0.9639], ["Hf", 0.1009, 0.2708, 0.7438], ["O", 0.5584, 0.3978, 0.8325], ["O", 0.3075, 0.0748, 0.9052], ["Y", 0.7129, 0.5758, 0.8017], ["O", 0.4098, 0.0017, 0.7121], ["O", 0.8169, 0.6419, 0.6569], ["Hf", 0.5296, 0.1883, 0.6875], ["O", 0.8537, 0.1965, 0.8979], ["Hf", 0.946, 0.3037, 0.8108], ["Hf", 0.4936, 0.6696, 0.7601], ["O", 0.4938, 0.0005, 0.963], ["Hf", 0.4371, 0.8318, 0.6941], ["Y", 0.0591, 0.0498, 0.812], ["Hf", 0.5049, 0.2125, 0.9291], ["Hf", 0.6802, 0.1559, 0.8709], ["O", 0.6458, 0.9352, 0.7102], ["O", 0.7115, 0.9733, 0.8574], ["Hf", 0.3272, 0.5141, 0.6826], ["O", 0.6444, 0.3162, 0.9618], ["O", 0.5349, 0.6994, 0.9136], ["Hf", 0.6668, 0.8215, 0.8248], ["O", 0.7633, 0.2621, 0.832], ["O", 0.4601, 0.0725, 0.7769], ["O", 0.158, 0.1017, 0.7407], ["O", 0.2398, 0.6262, 0.7026], ["O", 0.0015, 0.0093, 0.657], ["O", 0.2013, 0.8082, 0.8475], ["O", 0.4896, 0.5029, 0.6581], ["Y", 0.9007, 0.324, 0.6862], ["O", 0.0759, 0.157, 0.9133], ["Y", 0.3412, 0.4803, 0.9231], ["Hf", 0.7083, 0.7031, 0.9353], ["O", 0.674, 0.8323, 0.6557], ["Hf", 0.1741, 0.6263, 0.7462], ["Y", 0.1194, 0.6553, 0.9327], ["O", 0.0928, 0.2517, 0.7891], ["Hf", 0.9224, 0.0596, 0.8807], ["O", 0.2775, 0.5191, 0.7648], ["O", 0.6857, 0.3182, 0.6573], ["O", 0.8729, 0.8089, 0.7025], ["O", 0.4939, 0.6481, 0.7101], ["O", 0.0136, 0.9556, 0.8574], ["O", 0.8441, 0.521, 0.7145], ["Hf", 0.1273, 0.996, 0.9334], ["O", 0.1727, 0.3391, 0.9626], ["O", 0.17, 0.3349, 0.6575], ["O", 0.4977, 0.9922, 0.6582], ["O", 0.3826, 0.458, 0.8693], ["Hf", 0.097, 0.6527, 0.8183], ["O", 0.0777, 0.811, 0.9038], ["O", 0.3217, 0.7775, 0.9067], ["Hf", 0.3247, 0.9302, 0.8802], ["O", 0.842, 0.8525, 0.8049], ["O", 0.8546, 0.8732, 0.9065], ["O", 0.3992, 0.7948, 0.743]]}, "definitions": "The barrier for holes is the channel's valence edge less the insulator's, and that for electrons is the insulator's conduction edge less the channel's. By our own rule, the glass's valence edge passes over one filled level for every 20 anions, which in oxides usually puts it 0.2 to 0.7 eV under the highest, and with nitrogen can put it further. Its conduction edge passes over up to as many empty levels that are spread over fewer than ten atoms.", "run_times": ["r²SCAN and HSE06 on the channel's crystal (8 atoms): 8 s on 16 vCPUs (Intel Xeon).", "melt, quench and vibrations of the glass with PET-MAD, 6 runs (97 atoms): 1,533 to 2,542 s each on 4 vCPUs (AMD EPYC).", "r²SCAN relaxation of the glass in the DFT code, 6 runs (97 atoms): 140 to 791 s each on 16 vCPUs (AMD EPYC, Intel Xeon).", "levels of the glass in the DFT code, once with HSE06 and twice with dielectric-dependent PBE0, 6 runs (97 atoms): 467 to 721 s each on 16 vCPUs (AMD EPYC, Intel Xeon).", "melt and quench of the insulator on the channel with PET-MAD, 10 runs (274 atoms): 787 to 1,891 s each on 16 vCPUs (AMD EPYC, Intel Xeon).", "r²SCAN relaxation of the stack in the DFT code, 10 runs (370 atoms): 219 to 894 s each on 16 vCPUs (AMD EPYC, Intel Xeon)."]}